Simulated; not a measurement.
{"formula": "AlPSeS3", "space_group": "P1", "property": "band gap", "method": {"name": "HSE06, without phonons or spin–orbit coupling, but for the values that name the coupling", "program": "dft", "known_error": "In our tests on 150 semiconductors to which it gave 1 to 4 eV, HSE06 missed the measured gap by 0.3 eV on average, and was up to about 1 eV too narrow in ionic ones."}, "notes": ["Coordinates of k are in the reciprocal axes of the conventional cell."], "structure": {"cell": {"a": 5.64, "b": 5.745, "c": 5.917, "alpha": 117.84, "beta": 118.35, "gamma": 89.97}, "sites": [["Al", "1a", 0, 0, 0], ["P", "1a", 0.256, 0.7638, 0.5078], ["Se", "1a", 0.8875, 0.4089, 0.2497], ["S", "1a", 0.1552, 0.0951, 0.7521], ["S", "1a", 0.3489, 0.8582, 0.2584], ["S", "1a", 0.5971, 0.6664, 0.7526]], "relaxed_in": "r²SCAN", "starting_structure": "a calculated one from the Open Quantum Materials Database"}, "values": {"band_gap_eV": 3.03, "gap_type": "indirect", "valence_top_at": "zone-boundary point k = (0.5, −0.5, 0)", "conduction_bottom_at": "zone-boundary point k = (0, 0, 0.5)", "least_direct_gap_eV": 3.23, "least_direct_gap_at": "zone-boundary point k = (0, 0, 0.5)", "band_gap_with_spin_orbit_eV": 3.02}, "ground_state": {"method": "r²SCAN", "program": "dft", "energy_above_hull_meV_per_atom": 20, "band_gap_eV": 2.35, "magnetic_order": "none"}, "notes_on_the_results": {"notes": ["The gap with spin–orbit coupling is HSE06's, less the 0.01 eV that the coupling takes from the gap in r²SCAN on this structure."]}, "run_times": {"this_property": ["HSE06 single point with band energies (6 atoms, 4×4×4 k-mesh, bands at 2 k-points): 12 s on 16 vCPUs (AMD EPYC).", "r²SCAN+SOC single point with band energies (6 atoms, 4×4×4 k-mesh, with a search for the band edges over many further k-points): 19 s on 16 vCPUs (AMD EPYC).", "Together these used 8.3 vCPU-minutes.", "Of these, the runs added for a study of the band edges with spin–orbit coupling (methods run: r²SCAN+SOC) used 5.1 vCPU-minutes.", "A calculation may also rest on runs that weren't added for it."]}}